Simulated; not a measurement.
{"formula": "GaUCl5", "space_group": "C2/c", "property": "effective masses", "method": {"name": "r²SCAN+U without spin–orbit coupling or phonons, as the bare bands' conductivity masses, averaged over each edge's carriers at 300 K", "program": "The DFT code and BoltzTraP2 26.3.1"}, "notes": ["A carrier's mass is the harmonic mean over directions.", "The distance to the next band is the least at one k-point, among the states within 0.1 eV of the edge.", "A density-of-states mass is that of one band with both spins which would hold as many carriers.", "The moments are held in their order, which a real crystal may have lost at 300 K. Another order, even of nearly the same energy, can halve or double a heavy mass.", "Values are capped at 50 mₑ. A heavier mass is only rough, and the interpolation's noise can make it far too light.", "These masses can depend strongly on the U, and with the same U two codes differed by a quarter in one of our tests. Real carriers in such a crystal may hop as small polarons, which are left out.", "In reality an actinide's 5f bands are much changed by spin–orbit coupling and by correlation, which are left out, so the figures for any edge that is made of them are only a rough guide.", "Coordinates of k are in the reciprocal axes of the conventional cell.", "The remaining notes are on the crystal's structure and ground state.", "The ground state's moments on uranium are the spins alone, without the orbital moments that spin–orbit coupling brings. The real moments on uranium, and their order, may be quite different, or they may vanish.", "In our tests on UO₂, CeO₂ and CeF₃, the gap in r²SCAN+U was about 1 to 3 eV too narrow (against the measured gaps in Chen and Kaltsoyannis, J. Phys. Chem. C 126, 11426, 2022; Lukens et al., Chemical Science, 2023; and Itoh et al., Journal of Luminescence, 2009).", "r²SCAN+U can choose the wrong magnetic order, or give one to a crystal that really has none."], "caution": "Some of these results are doubtful; see the notes after them.", "structure": {"cell": {"a": 11.837, "b": 8.501, "c": 10.355, "beta": 114.9}, "sites": [["Ga", "4e", 0, 0.4945, 0.25], ["U", "4a", 0, 0, 0], ["Cl", "4e", 0, 0.1061, 0.25], ["Cl", "8f", 0.0731, 0.2833, 0.9704], ["Cl", "8f", 0.2271, 0.089, 0.6378]], "relaxed_in": "r²SCAN+U (U = 1 eV on uranium)", "starting_structure": "a calculated one from the Alexandria database"}, "values": {"electron_mass_mₑ": "over 50", "electron_masses_by_direction_mₑ": {"along [101]": 44, "along b": "over 50", "at 10° from [10−1]": "over 50"}, "electron_density_of_states_mass_mₑ": 18, "effective_density_of_conduction_states_at_300_K_per_cm3": 1.9e+21, "conduction_bottom_at": "zone-boundary point k = (1, 0, 0)", "distance_to_the_next_conduction_band_of_its_spin_eV": 0.0, "distance_to_the_conduction_bottom_of_the_other_spin_eV": 0.97, "hole_mass_mₑ": 3.8, "hole_masses_by_direction_mₑ": {"at 20° from the normal to the bc plane": 2.7, "at 20° from c": 3.5, "along b": 7.3}, "hole_density_of_states_mass_mₑ": 2.0, "effective_density_of_valence_states_at_300_K_per_cm3": 6.9e+19, "valence_top_at": "zone-boundary point k = (1, 0, 0)", "distance_to_the_next_valence_band_of_its_spin_eV": 0.02, "distance_to_the_valence_top_of_the_other_spin_eV": 0.42}, "ground_state": {"method": "r²SCAN+U", "program": "dft", "energy_above_hull_meV_per_atom": 160, "magnetic_order": "ferromagnetic", "kind_of_order_is_decided_in_this_method": false}, "notes_on_the_results": {"notes": ["Electrons, whose edge lies at the zone-boundary point k = (1, 0, 0): 44.2 mₑ along [101], 73 along b and 430 at 10° from [10−1], with a harmonic mean of 78. Their density-of-states mass, that of one band with both spins which would hold as many carriers as all their valleys do, is 17.7 mₑ. At the edge's own wavevector, the next band of its spin lies 0.04 eV higher. Among the states within 0.1 eV of the edge, that vertical distance falls to zero. The other spin's edge lies about 0.97 eV higher.", "The gap of these bands, 1.71 eV, is well under HSE06's, 2.95, so their edges may be other states than the real ones, or have other shapes.", "The remaining notes are on the crystal's structure and ground state.", "The magnetic order is undecided, since the lowest states are too close to rank with confidence.", "The gap depends on the order: in r²SCAN+U and on the same k-points, another state, with opposed spins and no net moment, has a gap that is 0.08 eV wider."], "on_the_method": {"known_error": "We have no test on magnets or on bands as narrow as its electrons' and holes', whose masses depend strongly on the functional and the U, and whose real carriers often hop as small polarons."}}, "run_times": {"this_property": ["r²SCAN+U single point with band energies, 6 runs (14 atoms, 96 k-points, spin-polarised): from 69 s (bands at 50 k-points) to 3.4 min (bands at 320 k-points) on 16 vCPUs (Intel Xeon), summing to 13 min.", "BoltzTraP2, band interpolation and Boltzmann transport (14 atoms, 12 bands, 305 irreducible k-points): 6 s on 4 vCPUs (Intel Xeon).", "Together these used 3.4 vCPU-hours."]}}